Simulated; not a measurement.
{"formula": "Rb2LiYF6", "space_group": "Fm-3m", "property": "electric field gradients and quadrupole couplings", "method": {"name": "r²SCAN", "program": "dft", "known_error": "In our tests on 74 crystals, 83 quadrupole couplings of various elements lay typically 10% from the measured ones, and within 25% four times in five, though small ones can be far off."}, "notes": ["The gradients are for atoms at rest. Vzz is the tensor's principal value of largest size.", "The remaining notes are on the crystal's structure and ground state.", "The gap of a halide in r²SCAN is typically 25 to 35% too narrow, by our tests."], "values": {"sites": {"Rb": {"Vzz_1e21_V_per_m2": 0.0}, "Li": {"Vzz_1e21_V_per_m2": 0.0}, "Y": {"Vzz_1e21_V_per_m2": 0.0}, "F": {"Vzz_1e21_V_per_m2": 1.27, "asymmetry": 0.0, "Vzz_axis": "along ⟨100⟩ (along its bonds to Li and Y)"}}}, "structure": {"cell": {"a": 8.528}, "sites": [["Rb", "8c", 0.25, 0.25, 0.25], ["Li", "4a", 0, 0, 0], ["Y", "4b", 0.5, 0.5, 0.5], ["F", "24e", 0.2459, 0, 0]], "relaxed_in": "r²SCAN", "starting_structure": "a calculated one from the Materials Project"}, "ground_state": {"method": "r²SCAN", "program": "dft", "energy_above_hull_meV_per_atom": 30, "magnetic_order": "none"}, "notes_on_the_results": {"notes": ["Among the atoms of F, Vzz lies along 3 different directions.", "By Löwdin's projections, F's p orbital along the axis of Vzz holds 1.89 electrons, and the two across it 1.92 each on average. These counts move charge from anions to cations, so they compare only between sites with like neighbours, and to about 0.03 electron. In our tests an imbalance of under 0.2 electron followed the gradient poorly."]}, "run_times": {"this_property": ["r²SCAN single point with electric field gradients (10 atoms, 6×6×6 k-mesh): 8 s on 4 vCPUs (AMD EPYC).", "r²SCAN single point (10 atoms, 6×6×6 k-mesh): 12 s on 4 vCPUs (Intel Xeon).", "Together these used 80 vCPU-seconds."]}}